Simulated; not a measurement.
{"subject": "Diffusion of one Ru adatom on Cu(100) with Ir in a quarter of its top layer", "series": ["Adatoms on Cu(100) with Ir in a quarter of its top layer, in which the adatom changes", "Ru adatoms on Cu(100), with a solute in a quarter of its top layer, in which the solute changes"], "substrate": "The cell has Cu₇₆Ir₄ and one adatom, in 10.07 × 10.07 Å at 90°, and is 22.6 Å high. It was cut from the fcc crystal (a = 3.561 Å in r²SCAN+rVV10), with close-packed rows along x, and its lowest 32 atoms are held. The added element's arrangement is a chosen model, p(2×2), and wasn't compared with others, such as mixed, clustered or misfitted ones. The clean slab was relaxed in each semilocal method, also from one random shake, which found nothing lower by over 0.02 eV. No other reconstruction was tried, whatever the real face does.", "method": {"r²SCAN+rVV10": "Plane-wave PAW in the DFT code, with a cutoff of 570 eV (the middle of a smooth one), 3 × 3 k-points centred on Γ, Gaussian smearing of 0.15 eV extrapolated to zero, and a dipole correction. Spin is collinear, with a free moment. Each site and saddle is converged to 0.03 eV/Å on DFT's own forces, and each saddle's DFT curvature along its path is negative or nearly zero, unless a doubt says otherwise. Forces had an SCF tolerance of 1e-6 eV an atom, which is looser than the default. Each energy had the default, and the program's search for lower electronic states.", "PBEsol": "Converged in the same way at its own lattice constant (+0.1%), with a cutoff of 420 eV. Its points began at r²SCAN+rVV10's, and it had no search of its own for other sites or paths.", "RPBE": "Converged in the same way at its own lattice constant (+3.2%), with a cutoff of 420 eV. Its points began at r²SCAN+rVV10's, and it had no search of its own for other sites or paths.", "search": "The learned potential PET-MAD-S v1.6.0 and then PET-OMat-S v1.0.0, corrected to this case's 42 r²SCAN+rVV10 points, proposed the structures. From 9 unlike places it found 2 sites and traced 3 paths between sites, and 4 exchanges with one surface atom, of which DFT followed the lowest if it came within about 0.6 eV of the hops. Every energy here is DFT's, but which sites a saddle joins, and the stability of each point in other directions, rest on that corrected potential.", "left_out": "The energies have no zero-point or thermal part, and no spin–orbit coupling. The cell is neutral, and the surface has no defects but those named."}, "known_errors": ["No measurement on a strained, capped, alloyed or partly covered metal was compared. Against 87 measured barriers on flat faces, mostly of metals, r²SCAN+rVV10's median error is 26% (0.08 eV), more often too high than too low, which misses our mark of 20%. Between cases that share an adatom or a substrate and differ by over 0.1 eV, it has the right order in 169 of 186 pairs, with a mean error of 47% of the mean difference. The measurements have errors too, and those of different laboratories sometimes differ severalfold. On the 67 that all three have, the median errors are 25% in r²SCAN+rVV10, 26% in PBEsol and 19% in RPBE.", "Against 26 measured adsorption energies of metal atoms, nearly all on metals, r²SCAN+rVV10's median error is 26% (0.53 eV; always guessing the measured median gives 15%), and it binds too strongly in 21. That misses our mark of 10%.", "A harder search from other starts, begun on another potential, was made for 24 random cases of this sort. It changed none of 31 barriers by over 0.03 eV, and 2 more had a value in only one of the searches. Rearranged structures are only met by chance, and it met one over 0.1 eV below the usual search's lowest in 1 of those cases. In one its lowest site was 1.6 eV (20%) higher.", "In 15 random cases on flat metals, two more layers with a finer k-mesh and more vacuum changed barriers by a mean of 0.01 eV (2% of their mean size) and at most 0.03 eV, and adsorption energies by a mean of 0.04 eV (1% or less of their mean size) and at most 0.14 eV. In 1 case the larger cell gave no barrier. In one more the two cells' lowest sites were unlike structures, 2.8 eV apart.", "In 11 random cases on flat metals, a wider cell changed barriers by a mean of 0.01 eV (3% of their mean size) and at most 0.07 eV, and adsorption energies by a mean of 0.04 eV (1% of their mean size) and at most 0.11 eV. In one more the two cells' lowest sites were unlike structures, 1.1 eV apart."], "meanings": "An adsorption energy is from the clean slab and the free atom, and is negative where the atom binds. A barrier for hopping is the highest saddle on the lowest route that was found from the adatom's lowest site to a copy of it, less that site's energy. A structure counts as rearranged, and not as a site, if an atom of the slab has left its place, or if the adatom lies over 2 Å below where it would touch the slab from above (by covalent radii).", "doubts": ["Some of these results are doubtful; see the notes after them."], "energies_eV": {"barrier for hopping, in the easiest direction": {"r²SCAN+rVV10": 1.019, "PBEsol": 1.117, "RPBE": 1.093}, "adsorption energy": {"r²SCAN+rVV10": -4.639, "PBEsol": -5.355, "RPBE": -3.992}, "adsorption energy in the rearranged structure": {"r²SCAN+rVV10": -5.287}}, "not_found": ["The barrier for exchange with a surface atom isn't given in r²SCAN+rVV10, PBEsol and RPBE, as r²SCAN+rVV10's lowest route slides a whole endless row of the surface, which only so small a cell allows. That route's top lies 0.57, 0.50 and 0.37 eV above the site."], "agreement_between_methods": ["The barrier for hopping spans 0.098 eV among these 3 methods, or 9% of their mean size.", "The adsorption energy spans 1.363 eV among these 3 methods, or 29% of their mean size.", "They agree on the sign of each energy that more than one of them gives."], "rates_per_second": {"about": "At 25, 100, 250 and 400 °C, for crossing one copy of that saddle from the site that its barrier counts from, by transition-state theory with no tunnelling or recrossing. Every method takes r²SCAN+rVV10's prefactors, which treat the adatom alone, on a held slab, as a quantum harmonic oscillator. The prefactors haven't been checked against measurements, and an error of 0.1 eV in a barrier changes a rate 49-fold at 25 °C and 5.6-fold at 400 °C.", "hopping, in the easiest direction": {"prefactor": "4.1e12, 4.1e12, 4.1e12, 4.1e12 (from vibrations of 3.4, 3.8 and 5.5 THz at the site, and 3.0 and 5.7 THz across the saddle)", "r²SCAN+rVV10": "2.5e-5, 7.1e-2, 6.3e2, 9.6e4", "PBEsol": "5.4e-7, 3.4e-3, 7.1e1, 1.8e4", "RPBE": "1.4e-6, 7.1e-3, 1.2e2, 2.7e4", "fastest_over_slowest": "45, 21, 8.8, 5.4"}}, "routes_in_r²SCAN+rVV10": {"barrier for hopping, in the easiest direction": "Routes of this height span the whole plane. On the corrected potential one of them has 2 moves, of 2.6 and 2.5 Å, and advances by (-5.0, 0.0) Å."}, "sites_and_saddles_in_r²SCAN+rVV10": {"lowest site": {"place": "a fourfold hollow", "nearest_neighbours_A": "1 Ir at 2.38, 3 Cu at 2.48", "height_over_the_clean_slab's_outermost_atom_A": 1.65, "most_displaced_atom_of_the_slab": "Cu, by 0.13 Å", "adatom's_Bader_charge_e": 0.1, "adatom's_Hirshfeld_moment_muB": 2.21, "cell's_moment_muB": 2.73, "change_in_the_work_function_eV": -0.44, "atoms_around_the_adatom_A": "Ru 0.00 0.00 0.00; Ir -1.24 -1.24 -1.61; Cu 1.38 -1.30 -1.59; Cu -1.30 1.38 -1.59; Cu 1.33 1.33 -1.62; Cu 0.04 0.04 -3.40"}, "saddle of the hop": {"energy_over_the_lowest_site_eV": 1.019, "place": "0.6 Å from a bridge", "nearest_neighbours_A": "1 Cu at 2.29, 1 Cu at 2.46, 1 Ir at 2.78, 1 Ir at 2.79", "height_over_the_clean_slab's_outermost_atom_A": 1.55, "most_displaced_atom_of_the_slab": "Cu, by 0.61 Å", "adatom's_Bader_charge_e": 0.2, "adatom's_Hirshfeld_moment_muB": 2.48, "cell's_moment_muB": 2.95, "change_in_the_work_function_eV": -0.39, "adatom's_rough_share_of_the_motion_along_the_path": 0.93, "atoms_around_the_adatom_A": "Ru 0.00 0.00 0.00; Cu -0.83 0.00 -2.14; Cu 1.89 0.00 -1.57; Ir -0.60 2.32 -1.43; Ir -0.60 -2.32 -1.43; Cu 1.90 -2.51 -1.48; Cu 1.90 2.52 -1.48; Cu -3.18 0.00 -1.59; Cu 0.68 -1.31 -3.41; Cu 0.68 1.31 -3.41"}, "saddle of the exchange, whose barrier isn't given": {"nearest_neighbours_A": "1 Cu at 2.38, 1 Ir at 2.38, 1 Cu at 2.43, 1 Cu at 2.57, 1 Cu at 2.63", "height_over_the_clean_slab's_outermost_atom_A": 1.28, "most_displaced_atom_of_the_slab": "Cu, by 2.36 Å, with its neighbours 1 Cu at 2.35, 1 Ru at 2.38, 1 Ir at 2.39, 1 Cu at 2.60 Å", "adatom's_Bader_charge_e": 0.04, "adatom's_Hirshfeld_moment_muB": 1.96, "cell's_moment_muB": 2.59, "change_in_the_work_function_eV": -0.25, "adatom's_rough_share_of_the_motion_along_the_path": 0.45, "atoms_around_the_adatom_A": "Ru 0.00 0.00 0.00; Cu 0.22 -2.35 0.27; Ir 1.45 1.42 -1.24; Cu -1.19 1.69 -1.27; Cu -2.16 -1.03 -0.94; Cu 2.14 -1.15 -1.01; Cu 0.12 0.16 -2.94; Cu 0.19 -2.28 -3.02; Cu -1.12 -3.48 -1.30; Cu -2.34 0.22 -3.10; Ir -3.62 1.31 -1.29; Cu 2.69 0.16 -3.07; Cu 0.17 2.73 -3.07; Ir 1.46 -3.65 -1.32"}, "end of the exchange": {"nearest_neighbours_A": "1 Ir at 2.40, 1 Cu at 2.48, 1 Ir at 2.52, 1 Cu at 2.55, 2 Cu at 2.57, 2 Cu at 2.60, 1 Cu at 2.61", "height_over_the_clean_slab's_outermost_atom_A": 0.04, "most_displaced_atom_of_the_slab": "Cu, by 2.51 Å, with its neighbours 1 Cu at 2.42, 1 Cu at 2.45, 1 Ir at 2.47, 1 Ru at 2.48 Å", "place": "in the place of the atom that it pushed out", "adatom's_Bader_charge_e": -0.01, "adatom's_Hirshfeld_moment_muB": 0.5, "cell's_moment_muB": 0.85, "change_in_the_work_function_eV": -0.24, "atoms_around_the_adatom_A": "Ru 0.00 0.00 0.00; Ir 0.08 2.40 -0.01; Cu -1.32 -1.30 1.65; Ir 0.06 -2.52 0.01; Cu -1.25 1.21 -1.86; Cu -1.24 -1.29 -1.84; Cu 2.57 -0.04 -0.06; Cu 1.33 1.21 -1.88; Cu -2.60 -0.03 -0.01; Cu 1.31 -1.29 -1.85; Cu -2.45 2.48 -0.02; Cu 2.60 2.49 -0.03; Cu -2.51 -2.61 -0.01; Cu 0.04 -0.05 -3.63; Cu 2.57 -2.57 -0.04"}, "rearranged structure": {"energy_over_the_lowest_site_eV": -0.647, "nearest_neighbours_A": "1 Cu at 2.54, 1 Cu at 2.56, 1 Ir at 2.56, 1 Cu at 2.57, 1 Ir at 2.61, 1 Cu at 2.64, 1 Cu at 2.66, 1 Cu at 2.81, 1 Cu at 2.87", "height_over_the_clean_slab's_outermost_atom_A": 0.35, "most_displaced_atom_of_the_slab": "Cu, by 2.93 Å, with its neighbours 2 Cu at 2.30, 1 Ir at 2.63, 1 Ru at 2.64 Å", "adatom's_Bader_charge_e": 0.1, "adatom's_Hirshfeld_moment_muB": 1.4, "cell's_moment_muB": 2.07, "change_in_the_work_function_eV": -0.24, "atoms_around_the_adatom_A": "Ru 0.00 0.00 0.00; Cu 1.20 -0.02 -2.23; Cu -0.08 2.55 -0.02; Ir 2.20 1.27 -0.32; Cu -1.28 -0.08 -2.23; Ir -2.31 1.18 -0.32; Cu 1.27 -1.85 1.38; Cu -0.33 -2.64 -0.06; Cu -2.45 -1.33 -0.33; Cu 2.58 -1.20 -0.39; Cu 1.12 -2.49 -2.15; Cu 1.16 2.54 -2.20; Cu -1.31 2.49 -2.20; Cu -1.37 -2.57 -2.23; Cu -0.07 1.24 -3.97; Cu -0.08 -1.29 -3.96"}}, "clean_surface": {"work_function_eV": {"r²SCAN+rVV10": 5.06, "PBEsol": 5.09, "RPBE": 4.75}, "top_layer's_d_band_centre_from_the_Fermi_level_eV": {"r²SCAN+rVV10": {"Cu": -2.37, "Ir": -1.64}}}, "free_atom": {"moment_muB": {"r²SCAN+rVV10": 4.0, "PBEsol": 4.0, "RPBE": 4.0}}, "notes_on_the_results": {"doubts": ["The search met a structure in which the atom has gone beneath the surface, or displaced or reacted with its atoms, and which is 0.65 eV lower in r²SCAN+rVV10. So any barriers are those of a metastable adatom, and the barrier to that structure, which wasn't calculated, may be lower."]}, "run_times": ["r²SCAN+rVV10 relaxation of a bulk metal in the DFT code (1 atoms): 8 s on 8 vCPUs (AMD EPYC).", "r²SCAN+rVV10 relaxation of a clean slab (80 atoms): 699 s on 16 vCPUs (AMD EPYC).", "search for sites and paths on the learned potential PET-MAD-S v1.6.0 (81 atoms): 684 s on 8 vCPUs (Intel Xeon).", "r²SCAN+rVV10 single points that steer the search in the DFT code, 13 runs (81 atoms): 284 to 856 s each on 16 vCPUs (AMD EPYC, AMD EPYC 9R45, Intel Xeon).", "search for sites and paths on the learned potential PET-OMat-S v1.0.0, corrected to the DFT points so far, 4 runs (81 atoms): 266 to 503 s each on 8 vCPUs (AMD EPYC).", "r²SCAN+rVV10 points that settle a minimum, and its search for lower states, in the DFT code, 3 runs (81 atoms): 1,075 to 1,881 s each on 16 vCPUs (Intel Xeon, Intel Xeon 6975P-C).", "r²SCAN+rVV10 points that settle a saddle, and its search for lower states, in the DFT code, 3 runs (81 atoms): 833 to 1,586 s each on 16 vCPUs (AMD EPYC, Intel Xeon).", "r²SCAN+rVV10 single point of a clean slab, with the search for lower states, in the DFT code (80 atoms): 666 s on 16 vCPUs (AMD EPYC).", "r²SCAN+rVV10 states of a free atom in the DFT code (1 atoms): 60 s on 8 vCPUs (AMD EPYC).", "r²SCAN+rVV10 single points for the adatom's vibrations in the DFT code, 2 runs (81 atoms): 892 to 1,291 s each on 16 vCPUs (Intel Xeon).", "PBEsol relaxation of a bulk metal in the DFT code (1 atoms): 7 s on 8 vCPUs (AMD EPYC).", "PBEsol relaxation of a clean slab, 2 runs (80 atoms): 27 to 272 s each on 16 vCPUs (AMD EPYC, Intel Xeon).", "PBEsol single point of a clean slab, with the search for lower states, in the DFT code (80 atoms): 340 s on 16 vCPUs (Intel Xeon).", "PBEsol states of a free atom in the DFT code (1 atoms): 14 s on 8 vCPUs (AMD EPYC).", "PBEsol points that settle a minimum, and its search for lower states, in the DFT code (81 atoms): 469 s on 16 vCPUs (Intel Xeon 6975P-C).", "PBEsol points that settle a saddle, and its search for lower states, in the DFT code, 2 runs (81 atoms): 619 to 864 s each on 16 vCPUs (AMD EPYC 9755, Intel Xeon 6975P-C).", "RPBE relaxation of a bulk metal in the DFT code (1 atoms): 6 s on 8 vCPUs (AMD EPYC).", "RPBE relaxation of a clean slab, 2 runs (80 atoms): 21 to 402 s each on 16 vCPUs (AMD EPYC, Intel Xeon).", "RPBE single point of a clean slab, with the search for lower states, in the DFT code (80 atoms): 350 s on 16 vCPUs (AMD EPYC).", "RPBE states of a free atom in the DFT code (1 atoms): 16 s on 8 vCPUs (AMD EPYC).", "RPBE points that settle a minimum, and its search for lower states, in the DFT code (81 atoms): 1,345 s on 16 vCPUs (Intel Xeon).", "RPBE points that settle a saddle, and its search for lower states, in the DFT code, 2 runs (81 atoms): 496 to 825 s each on 16 vCPUs (Intel Xeon, Intel Xeon 6975P-C)."]}